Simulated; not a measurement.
{"formula": "Ba2MgMo4(P2O7)4", "space_group": "P1", "property": "effective masses", "method": {"name": "r²SCAN+U without spin–orbit coupling or phonons, as the bare bands' conductivity masses, averaged over each edge's carriers at 300 K", "program": "The DFT code and BoltzTraP2 26.3.1"}, "notes": ["A carrier's mass is the harmonic mean over directions.", "The distance to the next band is the least at one k-point, among the states within 0.1 eV of the edge.", "A density-of-states mass is that of one band with both spins which would hold as many carriers.", "The moments are held in their order, which a real crystal may have lost at 300 K. Another order, even of nearly the same energy, can halve or double a heavy mass.", "Values are capped at 50 mₑ. A heavier mass is only rough, and the interpolation's noise can make it far too light.", "These masses can depend strongly on the U, and with the same U two codes differed by a quarter in one of our tests. Real carriers in such a crystal may hop as small polarons, which are left out.", "Coordinates of k are in the reciprocal axes of the conventional cell.", "The remaining notes are on the crystal's structure and ground state.", "The gap in r²SCAN+U may be too narrow, but a U on Mo or W can also open a gap in a crystal that is really a metal.", "r²SCAN+U can choose the wrong magnetic order, or give one to a crystal that really has none."], "caution": "Some of these results are doubtful; see the notes after them.", "values": {"electron_mass_mₑ": 18, "electron_masses_by_direction_mₑ": {"at 11° from b": 14, "at 20° from [10−1]": 18, "at 15° from [1−11]": 23}, "electron_density_of_states_mass_mₑ": 3.2, "effective_density_of_conduction_states_at_300_K_per_cm3": 1.4e+20, "conduction_bottom_at": "Γ", "distance_to_the_next_conduction_band_of_its_spin_eV": 0.07, "distance_to_the_conduction_bottom_of_the_other_spin_eV": 0.16, "hole_mass_mₑ": "over 50", "hole_masses_by_direction_mₑ": {"at 5° from [1−10]": "over 50", "at 6° from [110]": "over 50", "at 3° from the normal to the ab plane": "over 50"}, "hole_density_of_states_mass_mₑ": 13, "effective_density_of_valence_states_at_300_K_per_cm3": 1.2e+21, "valence_top_at": "zone-boundary point k = (0, 0, 0.5)", "distance_to_the_next_valence_band_of_its_spin_eV": 0.71, "distance_to_the_valence_top_of_the_other_spin_eV": 0.27}, "structure": {"cell": {"a": 7.927, "b": 7.99, "c": 10.028, "alpha": 75.96, "beta": 77.59, "gamma": 83.71}, "sites": [["Ba", "1a", 0.0048, -0.01, 0.0119], ["Ba", "1a", 0.4876, 0.4973, 0.5512], ["Mg", "1a", 0.1028, 0.9001, 0.4397], ["Mo", "1a", 0.0041, 0.4783, 0.512], ["Mo", "1a", 0.0073, 0.4811, 0.0274], ["Mo", "1a", 0.4702, 0.0354, 0.2662], ["Mo", "1a", 0.5506, 0.9215, 0.782], ["P", "1a", 0.1967, 0.7777, 0.7352], ["P", "1a", 0.2742, 0.1257, 0.5874], ["P", "1a", 0.2959, 0.6851, 0.2322], ["P", "1a", 0.3635, 0.2203, 0.9583], ["P", "1a", 0.6548, 0.7469, 0.0897], ["P", "1a", 0.7274, 0.2706, 0.8088], ["P", "1a", 0.7572, 0.8614, 0.4764], ["P", "1a", 0.7956, 0.2375, 0.3173], ["O", "1a", 0.0624, 0.718, 0.8638], ["O", "1a", 0.1606, 0.9886, 0.7087], ["O", "1a", 0.173, 0.7327, 0.6015], ["O", "1a", 0.1904, 0.2986, 0.6059], ["O", "1a", 0.1994, 0.3187, 0.9212], ["O", "1a", 0.2159, 0.6947, 0.1102], ["O", "1a", 0.2424, 0.5487, 0.3656], ["O", "1a", 0.2597, 0.0824, 0.4483], ["O", "1a", 0.273, 0.8664, 0.2727], ["O", "1a", 0.3705, 0.04, 0.9281], ["O", "1a", 0.3764, 0.2145, 0.1078], ["O", "1a", 0.3839, 0.7403, 0.7513], ["O", "1a", 0.4589, 0.109, 0.6106], ["O", "1a", 0.5031, 0.6457, 0.2048], ["O", "1a", 0.519, 0.3234, 0.8503], ["O", "1a", 0.5973, 0.8548, 0.4184], ["O", "1a", 0.6293, 0.7405, 0.9468], ["O", "1a", 0.6222, 0.2166, 0.2854], ["O", "1a", 0.6435, 0.9321, 0.1132], ["O", "1a", 0.7294, 0.8152, 0.6334], ["O", "1a", 0.7373, 0.0861, 0.7871], ["O", "1a", 0.772, 0.4047, 0.6713], ["O", "1a", 0.7843, 0.3731, 0.3989], ["O", "1a", 0.8231, 0.6584, 0.1243], ["O", "1a", 0.8198, 0.2792, 0.9214], ["O", "1a", 0.8442, 0.0476, 0.4238], ["O", "1a", 0.914, 0.7512, 0.4178], ["O", "1a", 0.9457, 0.2418, 0.1935]], "relaxed_in": "r²SCAN+U (U = 2.7 eV on Mo)", "starting_structure": "a calculated one from the Materials Project"}, "ground_state": {"method": "r²SCAN+U", "program": "dft", "energy_above_hull_meV_per_atom": 88, "magnetic_order": "ferrimagnetic", "kind_of_order_is_decided_in_this_method": false}, "notes_on_the_results": {"notes": ["Holes, whose edge lies at the zone-boundary point k = (0, 0, 0.5): 230 mₑ at 5° from [1−10], 1000 at 6° from [110] and 15000 at 3° from the normal to the ab plane, with a harmonic mean of 550. Their density-of-states mass, that of one band with both spins which would hold as many carriers as all their valleys do, is 13.5 mₑ. At the edge's own wavevector, the next band of its spin lies 0.77 eV lower. Among the states within 0.1 eV of the edge, that vertical distance falls to about 0.71 eV. The other spin's edge lies about 0.27 eV lower.", "HSE06 puts the conduction bottom at zone-boundary point k = (0.5, 0, 0.5), so the electrons' masses may differ from these.", "HSE06 puts the valence top at zone-boundary point k = (0.5, 0, 0.5), so the holes' masses may differ from these.", "The remaining notes are on the crystal's structure and ground state.", "The lowest calculated mixture of competing phases rests on the fitted energy of Mo, with which that metal's compounds are usually off by 0.1 eV for each of its atoms, and seldom by over 0.3. Alloys and other metal-rich compounds of Mo are left out in r²SCAN+U, and one of them might lower the mixture.", "The magnetic order is undecided, since the lowest states are too close to rank with confidence."], "on_the_method": {"known_error": "We have no test on magnets or on bands as narrow as its electrons' and holes', whose masses depend strongly on the functional and the U, and whose real carriers often hop as small polarons."}}, "run_times": {"this_property": ["r²SCAN+U single point with band energies, 5 runs (43 atoms, 96 k-points, spin-polarised): from 3.2 min (bands at 101 k-points) to 15 min (bands at 320 k-points) on 16 vCPUs, summing to 41 min.", "BoltzTraP2, band interpolation and Boltzmann transport (43 atoms, 9 bands, 279 irreducible k-points): 5 s on 4 vCPUs (AMD EPYC).", "Together these used 11 vCPU-hours."]}}